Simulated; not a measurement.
{"formula": "Cs4SiS4", "space_group": "P4_2/nmc", "property": "refractive index and optical absorption", "method": {"name": "r²SCAN+rVV10 by independent particles, moved to HSE06's gap, without excitons, local fields, phonons or spin–orbit coupling", "program": "dft", "known_error": "In our tests on 54 crystals with direct gaps over 1.2 eV, it missed the refractive index measured below the gap by 3% on average, while Abbe numbers were about a quarter too high, and absorption near the edge was often only half the measured."}, "notes": ["The onsets share the error of HSE06's gap. In our tests on 150 semiconductors to which it gave 1 to 4 eV, HSE06 missed the measured gap by 0.3 eV on average, and was up to about 1 eV too narrow in ionic ones.", "Coordinates of k are in the reciprocal axes of the conventional cell.", "The remaining notes are on the crystal's structure and ground state.", "The gap in r²SCAN+rVV10 is typically 20 to 30% too narrow, by our tests."], "caution": "The crystal's structure or ground state is in some doubt; see the notes after the results.", "structure": {"origin_choice": 2, "cell": {"a": 9.431, "c": 7.062}, "sites": [["Cs", "8g", 0.25, 0.0331, 0.6011], ["Si", "2a", 0.75, 0.25, 0.75], ["S", "8g", 0.25, 0.5606, 0.0818]], "relaxed_in": "r²SCAN+rVV10", "starting_structure": "a calculated one from the Alexandria database"}, "values": {"refractive_index_at_long_wavelengths": 1.9, "electronic_permittivity": 3.61, "refractive_index_at_589_nm": 1.95, "refractive_index_at_589_nm_by_polarisation": {"across c": 1.96, "along c": 1.95}, "birefringence_at_long_wavelengths": 0.005, "birefringence_at_589_nm": 0.004, "abbe_number": 23, "onset_of_direct_absorption_at_1_per_μm_eV": 4.22, "onset_above_band_gap_eV": 0.45, "onset_of_direct_absorption_at_10_per_μm_eV": 4.74, "direct_absorption_at_589_nm_per_μm": 0, "efficiency_of_an_ideal_solar_cell_0.5_μm_thick_by_direct_absorption_percent": 0.0}, "ground_state": {"method": "r²SCAN+rVV10", "program": "dft", "energy_above_hull_meV_per_atom": 16, "magnetic_order": "none"}, "notes_on_the_results": {"notes": ["Every transition is moved up by 0.72 eV, which makes the least direct gap 3.84 eV, as in HSE06. The band gap in HSE06 is 3.77 eV, and without phonons nothing is absorbed between the two.", "The transition across r²SCAN+rVV10's least direct gap, at a point near k = (0, 0, 0.35), is forbidden or nearly so: its Kane energy 2|p|²/m is under 0.01 eV. The first transition at that point whose mean Kane energy is 1 eV or more lies 1.23 eV higher.", "Direct absorption that is under 1 per μm, but can still matter in a thick piece, begins at the least direct gap of 3.84 eV.", "Some polarisation reaches 1 per μm at 4.05 eV, and at 4.38 eV all of them do, a spread of 0.33 eV. By axis, it is first reached at 4.05 eV across c and 4.38 eV along c.", "Up to 11 eV, the mean ε₂, smoothed by 0.1 eV, has a peak of 5.4 at 7.7 eV.", "The remaining notes are on the crystal's structure and ground state.", "The crystal lies 16 meV per atom above another structure of this formula, one built by analogy with a form of Cs₄SiSe₄, in space group P-43n."]}, "run_times": {"this_property": ["HSE06 single point with band energies (18 atoms, 8 k-points, bands at 5 k-points): 43 s on 16 vCPUs (Intel Xeon).", "r²SCAN+rVV10 single point with independent-particle optics (18 atoms, 36 k-points, 171 bands, k·p interpolation between the k-points): 74 s on 4 vCPUs (Intel Xeon).", "r²SCAN+rVV10 single point with independent-particle optics (18 atoms, 36 k-points, 1 k-point for the optics, 43 empty bands): 34 s on 4 vCPUs (AMD EPYC).", "Together these used 19 vCPU-minutes."]}}